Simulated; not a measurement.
{"formula": "C13H11ClO3", "space_group": "P2_1", "property": "refractive index and optical absorption", "method": {"name": "r²SCAN+rVV10 by independent particles, moved to HSE06's gap, without excitons, local fields, phonons or spin–orbit coupling", "program": "dft", "known_error": "In our tests on three crystals of molecules or rare-gas atoms the refractive index was 6 to 9% too high, partly because their relaxed cells are denser than the measured ones."}, "notes": ["Local fields, which are strong in a molecule or a molecular ion, would lower the index most along its bonds, and can halve the birefringence, though they hardly changed a carbonate's.", "The onsets rest on HSE06's gap, which is too narrow in such crystals, and leave out excitons, which lower a real edge and so take back much of that error, or reverse it. In our two tests, that gap lay 0.3 and 0.4 eV above the measured edge of absorption.", "Coordinates of k are in the reciprocal axes of the conventional cell.", "The remaining notes are on the crystal's structure and ground state.", "In a crystal of molecules, the gap in r²SCAN+rVV10 was typically 35 to 45% narrower than by G₀W₀ in our tests."], "structure": {"cell": {"a": 5.863, "b": 5.088, "c": 18.035, "beta": 94.36}, "sites": [["C", "2a", 0.0014, 0, 0.3207], ["C", "2a", 0.0147, 0.6554, 0.1294], ["C", "2a", 0.0588, 0.3449, 0.2323], ["C", "2a", 0.0878, 0.8566, 0.0852], ["C", "2a", 0.0909, 0.878, 0.3944], ["C", "2a", 0.1463, 0.2095, 0.2928], ["C", "2a", 0.1541, 0.5531, 0.1897], ["C", "2a", 0.2732, 0.1992, 0.4657], ["C", "2a", 0.3066, 0.9577, 0.1009], ["C", "2a", 0.3744, 0.6608, 0.2033], ["C", "2a", 0.3808, 0.2468, 0.3318], ["C", "2a", 0.4164, 0.098, 0.4048], ["C", "2a", 0.45, 0.8611, 0.1593], ["H", "2a", 0.0222, 0.4332, 0.9607], ["H", "2a", 0.0013, 0.6953, 0.4054], ["H", "2a", 0.1135, 0.7863, 0.7879], ["H", "2a", 0.1551, 0.0739, 0.8829], ["H", "2a", 0.2469, 0.4109, 0.4641], ["H", "2a", 0.3463, 0.1404, 0.5209], ["H", "2a", 0.415, 0.4542, 0.3434], ["H", "2a", 0.3809, 0.4424, 0.8285], ["H", "2a", 0.4021, 0.5834, 0.5776], ["H", "2a", 0.491, 0.593, 0.2483], ["H", "2a", 0.5094, 0.1775, 0.2953], ["O", "2a", 0.0566, 0.0679, 0.4508], ["O", "2a", 0.182, 0.4258, 0.7089], ["O", "2a", 0.3273, 0.834, 0.3958], ["Cl", "2a", 0.4047, 0.2105, 0.0473]], "relaxed_in": "r²SCAN+rVV10", "starting_structure": "a measured one from the Crystallography Open Database"}, "values": {"refractive_index_at_long_wavelengths": 1.84, "electronic_permittivity": 3.4, "refractive_index_at_589_nm": 1.95, "refractive_index_at_589_nm_by_polarisation": {"nearly perpendicular to the bc plane": 1.82, "at 6° from c": 1.99, "along b": 2.04}, "birefringence_at_long_wavelengths": 0.117, "birefringence_at_589_nm": 0.214, "abbe_number": 8.0, "onset_of_direct_absorption_at_1_per_μm_eV": 3.35, "onset_above_band_gap_eV": 0.21, "onset_of_direct_absorption_at_10_per_μm_eV": 3.37, "direct_absorption_at_589_nm_per_μm": 0, "efficiency_of_an_ideal_solar_cell_0.5_μm_thick_by_direct_absorption_percent": 1.8}, "ground_state": {"method": "r²SCAN+rVV10", "program": "dft", "energy_above_hull_meV_per_atom": 268, "magnetic_order": "none"}, "notes_on_the_results": {"notes": ["Every transition is moved up by 0.79 eV, which makes the least direct gap 3.35 eV, as in HSE06. The band gap in HSE06 is 3.15 eV, and without phonons nothing is absorbed between the two.", "The transition across r²SCAN+rVV10's least direct gap, at a point near k = (0.47, 0.42, −0.02), is weak: its Kane energy 2|p|²/m is 0.16 eV, as a mean over polarisations. Several states lie at each end, and the Kane energy is summed over those at one end. The first transition at that point whose mean Kane energy is 1 eV or more lies 0.15 eV higher. But absorption is strong just above that gap, so the transition across the least direct gap doesn't describe the edge.", "The polarisations' onsets lie close together: their spread, from where one reaches 1 per μm to where all do, is 0.04 eV.", "Up to 10 eV, the mean ε₂, smoothed by 0.1 eV, has 5 peaks, of which the lowest in energy and the most prominent are 8.4 at 3.5 eV, 1.0 at 4.7 eV, 2.2 at 6.6 eV and 1.3 at 8.2 eV.", "Sunlight (AM1.5G) offers 1.2 mA/cm² above the band gap of 3.15 eV, of which a film 500 nm thick on a mirror, with no reflection at its front, absorbs 0.7 by direct transitions. With only the radiative loss of a perfect absorber with that gap, a film's efficiency would be 1.8%."]}, "run_times": {"this_property": ["HSE06 single point with band energies (56 atoms, 18 k-points, bands at 7 k-points): 54 s on 16 vCPUs (AMD EPYC).", "r²SCAN+rVV10 single point with independent-particle optics (56 atoms, 32 k-points, 16-point k-mesh for the optics, 220 bands, k·p interpolation between the k-points): 32 s on 16 vCPUs (AMD EPYC).", "r²SCAN+rVV10 single point with independent-particle optics (56 atoms, 32 k-points, 1 k-point for the optics, 78 empty bands): 34 s on 16 vCPUs (AMD EPYC).", "Together these used 32 vCPU-minutes."]}}